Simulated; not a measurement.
{"formula": "C20H26N4O6", "space_group": "P-1", "property": "spin–orbit splittings at the band edges", "method": {"name": "r²SCAN with spin–orbit coupling", "program": "dft", "known_error": "In our tests on 11 semiconductors with no atom heavier than tellurium, r²SCAN's split-off energies were typically 5% under the measured ones (in Carrier and Wei, arXiv:cond-mat/0403409), while its gaps are usually too narrow, and its spin splittings have had only one test against measurement (Sakano et al., arXiv:1205.3005)."}, "notes": ["The bands, and so the gap, were made self-consistent with spin–orbit coupling, with no atom moved.", "The crystal has an inversion, which with time reversal keeps every level twofold, so no band's spins are split.", "Coordinates of k are in the reciprocal axes of the conventional cell.", "The remaining notes are on the crystal's structure and ground state.", "In a crystal of molecules, the gap in r²SCAN+rVV10 was typically 35 to 45% narrower than by G₀W₀ in our tests."], "values": {"r²SCAN_gap_without_the_coupling_eV": 3.51, "r²SCAN_gap_with_the_coupling_eV": 3.51, "valence_top_at": "near k = (0.5, −0.17, 0.33)", "conduction_bottom_at": "zone-boundary point k = (0, 0, 0.5)", "valence_spin_splitting_meV": 0, "valence_spin_splitting_coefficient_α_eV_Å": 0, "conduction_spin_splitting_meV": 0, "conduction_spin_splitting_coefficient_α_eV_Å": 0}, "structure": {"cell": {"a": 4.867, "b": 9.964, "c": 10.482, "alpha": 89.85, "beta": 74.47, "gamma": 86.27}, "sites": [["C", "2i", 0.0089, 0.2576, 0.2845], ["C", "2i", 0.0721, 0.1391, 0.3455], ["C", "2i", 0.0978, 0.3781, 0.3218], ["C", "2i", 0.1598, 0.7525, 0.8155], ["C", "2i", 0.2168, 0.1411, 0.443], ["C", "2i", 0.2437, 0.3799, 0.4194], ["C", "2i", 0.302, 0.2621, 0.4811], ["C", "2i", 0.2908, 0.784, 0.2043], ["C", "2i", 0.4754, 0.329, 0.8481], ["C", "2i", 0.4856, 0.0497, 0.9463], ["H", "2i", 0.0407, 0.3817, 0.046], ["H", "2i", 0.0052, 0.0449, 0.3158], ["H", "2i", 0.0513, 0.4723, 0.2773], ["H", "2i", 0.0703, 0.8362, 0.8839], ["H", "2i", 0.0828, 0.7404, 0.2334], ["H", "2i", 0.0993, 0.9089, 0.0794], ["H", "2i", 0.2383, 0.542, 0.837], ["H", "2i", 0.3076, 0.6385, 0.953], ["H", "2i", 0.2635, 0.0478, 0.4889], ["H", "2i", 0.3117, 0.4747, 0.4465], ["H", "2i", 0.3806, 0.7725, 0.7663], ["H", "2i", 0.3297, 0.8286, 0.2925], ["H", "2i", 0.4119, 0.2658, 0.5582], ["O", "2i", 0.2623, 0.0666, 0.9119], ["O", "2i", 0.369, 0.3877, 0.7652], ["O", "2i", 0.4109, 0.357, 0.9706], ["N", "2i", 0.1656, 0.6298, 0.8949], ["N", "2i", 0.283, 0.8847, 0.1059]], "relaxed_in": "r²SCAN+rVV10", "starting_structure": "a measured one from the Crystallography Open Database"}, "ground_state": {"method": "r²SCAN+rVV10", "program": "dft", "energy_above_hull_meV_per_atom": 137, "magnetic_order": "none"}, "notes_on_the_results": {"notes": ["Without the coupling, neither edge is a threefold level that lies clear of the other bands, so no split-off energy is given.", "The remaining notes are on the crystal's structure and ground state.", "Its volume ends 8% smaller than in the measured structure from which it began. The calculation leaves out thermal and zero-point expansion."]}, "run_times": {"this_property": ["r²SCAN single point, 2 runs (56 atoms): 6 s (20 k-points) and 18 s (84 k-points) on 16 vCPUs.", "r²SCAN single point with band energies, 2 runs (56 atoms, 20 k-points): 32 s (bands at 44 k-points) and 40 s (bands at 88 k-points) on 16 vCPUs (Intel Xeon).", "r²SCAN+SOC single point with band energies (56 atoms, 20 k-points, with a search for the band edges over many further k-points): 23 s on 16 vCPUs (AMD EPYC).", "Together these used 32 vCPU-minutes."]}}